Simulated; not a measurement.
{"formula": "MnGe2Cl6", "space_group": "C2/m", "property": "magnetic ordering temperature, exchange couplings and magnons", "method": {"name": "r²SCAN+U+rVV10 (U = 1.7 eV on Mn) fit to collinear orders' energies, with a classical Monte Carlo", "program": "The DFT code and UppASD 6.0.2", "known_error": "On oxides and fluorides with a U it was mostly too low, and came within a quarter of the measured ordering temperature for 7 of 9 in our first test but only 1 of 11 in a second, where it gave 0.1 to 2 times the measured one, and it was far too high for a ferromagnetic iodide."}, "notes": ["The couplings are from the energies of collinear orders, with the relaxed crystal held. 14 runs were made, in cells of up to 36 atoms. The k-meshes have 12 to 24 points.", "The Curie–Weiss temperature is much rougher than an ordering temperature, and can have the wrong sign where couplings compete.", "With the same couplings, quantum spins S would have mean-field and Curie–Weiss temperatures (S + 1)/S times as large as these classical ones.", "With a U the couplings and magnons may still be too strong. Classical spins order too low, which can hide that in the temperature.", "The remaining notes are on the crystal's structure and ground state.", "In our tests on five chlorides and bromides, the gap in r²SCAN with a U was up to 1.5 eV too narrow.", "r²SCAN+U+rVV10 can choose the wrong magnetic order, or give one to a crystal that really has none."], "caution": "Some of these results are doubtful; see the notes after them.", "structure": {"cell": {"a": 13.597, "b": 3.792, "c": 8.187, "beta": 86.94}, "sites": [["Mn", "2a", 0, 0, 0], ["Ge", "4i", 0.3822, 0, 0.6471], ["Cl", "4i", -0.034, 0, 0.296], ["Cl", "4i", 0.2388, 0, 0.3227], ["Cl", "4i", 0.375, 0, 0.9487]], "relaxed_in": "r²SCAN+U+rVV10 (U = 1.7 eV on Mn)", "starting_structure": "a calculated one from the Alexandria database"}, "values": {"neel_temperature_K": null}, "ground_state": {"method": "r²SCAN+U+rVV10", "program": "dft", "energy_above_hull_meV_per_atom": 37, "magnetic_order": "antiferromagnetic"}, "notes_on_the_results": {"notes": ["The fit is too poor for any of the figures below to be given as a value. Such a misfit comes from couplings of more than two spins, from orbitals that are filled differently in different orders, or from longer couplings than could be fitted.", "They are fitted to E = −Σ J e·e over pairs of unit vectors, so a positive J favours parallel spins. There are 4 couplings, out to 8.2 Å, which take in those of longer bonds. Of the couplings, 2 are too small to tell from none, and taken as none. The fit misses the energies by 0.11 meV per spin, where those energies span 0.99 meV per spin. The spins are Mn 5.0 μB, by the orders' net moments.", "The chief couplings in meV, each with the first atom's number of such neighbours and how their spins lie: Mn–Mn −0.27 (2 at 3.79 Å, opposed), −0.24 (2 at 8.19 Å, opposed).", "All of one atom's couplings add up to: Mn +1.01 meV. In such a sum each counts as positive where it favours this order. In the model, parallel spins lie 1.0 meV per spin above this order, with the structure held.", "In the model this order is stable against every small turn, so no spiral, canting or other order lies lower.", "In a classical Monte Carlo (UppASD) it orders at 1.6 K, against 3.9 K in mean field. In one direction its order has next to no stiffness, since its layers or chains are hardly coupled or since couplings cancel, and a lone layer or chain of such spins never quite orders. So the Monte Carlo's figure is only an estimate: the temperature at which the order spreads across the finite sample that was simulated, or across one of its layers. Whether and where the real crystal orders would depend on its anisotropy and on quantum fluctuations, which are left out. The Curie–Weiss temperature is −3.9 K for these classical spins.", "Magnons, by UppASD's linear spin-wave theory without anisotropy: their band is 0.41 meV wide, and long waves travel at 0.35 km/s in the fastest direction. The long waves' speed in the slowest direction couldn't be settled.", "The remaining notes are on the crystal's structure and ground state.", "The crystal's relaxation moved far from the starting structure."]}, "run_times": {"this_property": ["r²SCAN+U+rVV10 single point, 14 runs (spin-polarised): from 7 s (18 atoms, 24 k-points) to 27 s (36 atoms, 12 k-points) on 16 vCPUs (Intel Xeon), summing to 3.4 min.", "UppASD, classical Heisenberg Monte Carlo temperature scan with the model's ground state and spin waves (2 spins and 4 couplings per cell, supercells of some thousands of spins): 50 s on 16 vCPUs (AMD EPYC).", "Together these used 67 vCPU-minutes."]}}